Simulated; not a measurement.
{"step": "Al(CH3)2Cl* → Al(CH3)2* + Cl*", "covered_by": "Ti*, 26 in the cell, or 19.0 a nm²", "face": "γ-TiAl(110)", "about": "Part of a network of reactions for the thermal atomic layer deposition of TiAl on itself. The slab was cut from the crystal at rev-vdW-DF2's lattice (a = 2.808, c = 4.064 Å), and is 8.4 Å thick, with its lowest 57% of atoms held and Al outermost. Its indices are those of the usual four-atom cell, whose a is √2 times that one. In rev-vdW-DF2 it had the lowest surface energy, by only 1 to 3%, of 8 endings of 5 low-index faces that aren't polar, each in its smallest cell, at chemical potentials midway between those of the film's equilibria with its two neighbouring solids. In rev-vdW-DF2's tests of this slab with Cl, CO and an adatom, a finer k-mesh than the energies' moved an energy of adsorption by up to 0.02 eV (1.3%), a wider cell (where the site was the same) by 0.02 eV (1.4%), and more held layers by 0.09 eV (6.0%), where the percentages are of those energies' mean size. The film is taken to be this form of the crystal, though it may grow in another, or be amorphous. The clean slab has no moment in rev-vdW-DF2, but r²SCAN+rVV10 has a magnetic state that is 5 meV an atom lower, which isn't used.", "method": "Plane-wave PAW DFT in our DFT code. rev-vdW-DF2 made the structures and vibrations, from starts that learned potentials proposed, and r²SCAN+rVV10, optB88-vdW and RPBE are single points on those structures. optB88-vdW is close kin to rev-vdW-DF2, so their agreement shows little. RPBE has no dispersion, so it binds large fragments too weakly, to the slab and to each other. A star marks what is adsorbed. Energies are electronic, with no zero-point energy unless they say so. PET-MAD ran with D3 dispersion. The slab is Al48Ti36, with its lowest 48 atoms held, in a cell of 1.37 nm² by 30 Å, with a dipole correction. Its k-mesh is 2×2 shifted for structures and 3×3 for energies, which are extrapolated from a Gaussian smearing of 0.2 eV. Each energy had a search for lower electronic states. rev-vdW-DF2's also tested for a magnet, and the other methods have spin only where it found one. In a bond or a structure the slab's atoms are marked (s) and the layer's (l), and z is from the slab's highest atom under the layer alone. Atoms count as bonded within 1.22 times the sum of their covalent radii plus 0.1 Å, and hollows of different stacking aren't told apart. Wavenumbers are with the slab held still, so by the reduced mass the stretch of a bond to one of its atoms is too low, by up to about half where that atom is much the lighter. The layer is held still too, so the stretch of a heavy atom's bond to one of its light atoms can be several times too low. The layer serves as the surface. Its atoms stay near their places in the lowest arrangement found in which all touch the slab, and none of the slab's moves by over about 1.8 Å. Each energy is taken against that layer alone. Whatever the equation names is added to the whole layer. Whether such a layer would form, or last at a process's temperature, isn't tested here. Each reactant and product is at its lowest found, in a cell of its own with the whole layer.", "the_layer_alone_in_rev-vdW-DF2": {"copies_by_their_bonds": {"Ti to 4 Al and 1 Ti": 12, "Ti to 1 Al": 10, "Ti to 2 Al": 4}, "contacts_of_bonding_length_between_copies": {"Ti–Ti": 82}}, "search": "The learned potential PET-MAD began 18 scans and 40 guesses with the bonds half made, and refined the lowest. Another search began from a low pose of Al(CH3)2Cl* that DFT had relaxed. DFT tried only the lowest few paths, and a lower one may exist. Moves between sites are taken to be faster than the step.", "known_errors": ["Against 15 barriers of small molecules on Ru, Rh, Ir and NiAl, derived from measurements (three are those of functionals that match molecular beams, one of them RPBE), the mean absolute error was 0.41 eV (46% of the mean size) in rev-vdW-DF2, 0.50 (55%) in r²SCAN+rVV10, 0.35 (39%) in optB88-vdW and 0.16 (18%) in RPBE. On average rev-vdW-DF2 put the 7 from the gas 0.56 eV (77%) too low, the 5 splittings on the surface 0.29 eV (31%) too low and the 3 recombinations 0.28 eV (22%) too high. In rev-vdW-DF2, 29 differences between them of over 0.2 eV (0.87 on average) were 58% off, and 86% had the right sign. So rev-vdW-DF2 missed our pass mark (0.2 eV and 25%, with differences under 50% off and 85% right in sign). RPBE met it. Trends between faces are barely tested. No measured case had a halogen, a precursor or a large ligand, or was on Mo or a silicide.", "In all 26 whole reactions that were checked against tabulated enthalpies (of metal halides, carbonyls and RuO₄), all four methods put the way from the gaseous precursor to the film too far uphill, by a mean 1.6 to 1.9 eV a molecule (47% to 57% of the mean size). Their spread doesn't show this error, and how it's shared among the steps is unknown.", "That check is of clean faces. Among spectators only two values were checked, water's binding among O on Ru and CO's barrier to burning among O on Rh (with 0.44 of a layer, against the measured 0.5), and the mean absolute error was 0.18 eV (20% of the mean size) in rev-vdW-DF2, 0.33 (37%) in r²SCAN+rVV10, 0.18 (21%) in optB88-vdW and 0.27 (30%) in RPBE. These are too few for a pass.", "A lower arrangement may exist. A fragment that is no step's reactant has seldom had such a start.", "Of 161 random states and tops on covered faces, a search twice as long from another seed found one lower by over 0.1 eV for 29 (18%), by 1.12 eV at most, and only a higher one for 25. It found one for 1 of the 2 that had none.", "In 14 random cases with no spin in the narrower cells, VASP's r²SCAN+rVV10 gave the saddles' heights over their two ends within 0.008 eV of this program's on average (1.0% of their mean size), and 0.04 eV at worst."], "outcome": "The top is a saddle that was converged on DFT's forces, with a negative curvature along its mode. DFT relaxations from its two sides gave the structures before and after it. Those could stop at 0.05 eV/Å, so either may be a shelf and no true minimum.", "top_above_the_reactants_eV": {"covered": {"rev-vdW-DF2": 0.03, "r²SCAN+rVV10": 0.02, "optB88-vdW": 0.03, "RPBE": -0.02, "range": "0.05 eV, of values near zero (0.01 eV without RPBE)"}, "clean": {"rev-vdW-DF2": 0.2, "r²SCAN+rVV10": 0.25, "optB88-vdW": 0.21, "RPBE": 0.21}}, "top_above_the_free_molecule_eV": {"covered": {"r²SCAN+rVV10": -5.13, "optB88-vdW": -4.51, "RPBE": -3.55, "signs": "agree"}, "clean": {"rev-vdW-DF2": -1.11, "r²SCAN+rVV10": -1.24, "optB88-vdW": -1.08, "RPBE": -0.29}}, "rise_of_the_top_from_the_clean_face_eV": {"r²SCAN+rVV10": -3.89, "optB88-vdW": -3.43, "RPBE": -3.26, "signs": "agree"}, "rates": {"about": "By transition-state theory, at kT/h over the highest in free energy of the top and the two sides, with no tunnelling, diffusion or count of equivalent paths. Where two fragments meet, a constant is per site, and is to be multiplied by both coverages. The adsorbate's atoms vibrate harmonically on a rigid slab, with imaginary modes and those under 50 cm⁻¹ raised to that, which understates the entropy of what is loosely bound. They leave out the layer's own vibrations and the entropy of its arrangements. The products apart have no energy here, so no rise to them is counted.", "°C": [200, 300, 400], "forward": {"rev-vdW-DF2_zero_point_change_to_the_top_eV": -0.01, "rev-vdW-DF2_prefactor_over_the_top_at_300_°C_per_s": "3.5e+12", "log10_rate_constant_per_s": {"rev-vdW-DF2": [12.3, 12.3, 12.4], "r²SCAN+rVV10": [12.4, 12.4, 12.4], "optB88-vdW": [12.3, 12.3, 12.4], "RPBE": [12.8, 12.8, 12.8], "range": [0.5, 0.5, 0.4], "range_without_RPBE": [0.1, 0.1, 0.0]}}}, "in_rev-vdW-DF2": {"apart": {"Al(CH3)2Cl*": "Al to 4 Ti; C to 1 Ti (×2); Cl to 1 Ti", "Al(CH3)2*": "Al to 6 Ti; C to 2 Ti; H to 1 Ti; C to 1 Ti"}, "along_the_path": {"before": {"eV_against_the_top_on_the_structures_mesh": -0.02, "parting_Al1–Cl10_Å": 2.57, "bonded": "Al to 4 Ti; C to 1 Ti (×2); Cl to 1 Ti"}, "top": {"eV_against_the_top_on_the_structures_mesh": 0.0, "parting_Al1–Cl10_Å": 3.16, "bonded": "Al to 5 Ti; C to 1 Ti (×2); Cl to 1 Ti"}, "after": {"eV_against_the_top_on_the_structures_mesh": -0.59, "parting_Al1–Cl10_Å": 4.58, "bonded": "Al to 5 Ti; C to 1 Ti (×2); Cl to 3 Ti"}}, "at_the_top": {"bonds_to_the_slab_Å": {"Al1–Ti(l)": [2.66, 2.66, 2.68, 3.01, 3.05], "C2–Ti(l)": [2.44], "C6–Ti(l)": [2.24], "Cl10–Ti(l)": [2.31]}, "own_bonds_Å": {"Al1–C2": 2.09, "Al1–C6": 2.13}, "bader_charge_e": "not given, as its basins were doubtful", "work_function_eV": {"the_layer_alone": 3.67, "with_it": 3.86}, "wavenumbers_cm-1": "36 50 102 105 142 167 183 200 207 261 268 280 436 490 540 567 585 671 1167 1225 1328 1350 1372 1416 2690 2773 2814 2919 2966 3018", "structure_Å": "Al1 0.00 0.00 3.26; C2 1.56 0.52 4.55; H3 1.44 1.53 4.98; H4 1.29 -0.21 5.35; H5 2.66 0.35 4.44; C6 -1.74 0.52 4.37; H7 -1.30 0.64 5.37; H8 -2.31 1.48 4.19; H9 -2.51 -0.28 4.49; Cl10 -0.36 -2.46 5.21; Ti(l) 2.43 0.46 2.27; Ti(l) -2.42 0.39 2.24; Ti(l) -0.06 -3.04 3.00; Ti(l) -0.05 -1.12 0.83; Ti(l) -0.09 1.63 0.74"}}, "doubts": ["Some of these results are doubtful; see the notes after them."], "notes_on_the_results": {"doubts": ["Al(CH3)2Cl* moves distant atoms of the slab or the layer by up to 0.72 Å, so its energy may include a change of the face itself.", "In rev-vdW-DF2 2 of 5 starts of Al(CH3)2Cl* didn't stay as they were. The lowest of those became Al(CH3)* + CH3* + Cl*, 1.00 eV below the given state, which may be short-lived.", "On PET-MAD 81 of 112 starts of Al(CH3)2Cl* broke up, so it may split as it lands. Its state is only the lowest that stayed whole.", "Al(CH3)2* moves distant atoms of the slab or the layer by up to 0.75 Å, so its energy may include a change of the face itself.", "In rev-vdW-DF2 1 of 5 starts of Al(CH3)2* didn't stay as they were. The lowest of those became Al(CH3)* + CH3*, 0.21 eV below the given state, which may be short-lived.", "On a rigid slab the saddle has no imaginary mode, so its lowest one is left out of the rates.", "The top moves distant atoms of the slab or the layer by up to 0.71 Å, so its energy may include a change of the face itself."]}, "run_times": ["a search for a fragment's layers with the learned potential PET-MAD (112 atoms): 2,841 s on 16 vCPUs (AMD EPYC).", "anneals by molecular dynamics, and relaxations with a learned potential, and not DFT (110 atoms): 113 s on one shared H100.", "relaxations with a learned potential, and not DFT (110 atoms): 1 s on one shared H100.", "rev-vdW-DF2 relaxation of a slab in our DFT code, 2 runs (110 atoms): 293 to 688 s each on 16 vCPUs (AMD EPYC, Intel Xeon).", "rev-vdW-DF2 single point on a slab in our DFT code, with a search for lower electronic states, 4 runs (110 to 120 atoms): 38 to 1,589 s each on 16 vCPUs (AMD EPYC, Intel Xeon).", "a search for a fragment's poses with the learned potential PET-MAD (120 atoms): 1,514 s on 16 vCPUs (AMD EPYC).", "a search for a step's saddles with the learned potential PET-MAD, 2 runs (120 atoms): 1,248 to 1,342 s each on 16 vCPUs (AMD EPYC, Intel Xeon).", "rev-vdW-DF2 search for a saddle and its ends in our DFT code, with the learned potential PET-MAD choosing the steps, 2 runs (120 atoms): 3,344 to 8,850 s each on 16 vCPUs (Intel Xeon).", "r²SCAN+rVV10 single point on a slab in our DFT code, with a search for lower electronic states, 2 runs (110 to 120 atoms): 706 to 960 s each on 16 vCPUs (Intel Xeon).", "optB88-vdW single point on a slab in our DFT code, with a search for lower electronic states, 2 runs (110 to 120 atoms): 128 to 175 s each on 16 vCPUs (Intel Xeon).", "RPBE single point on a slab in our DFT code, with a search for lower electronic states, 2 runs (110 to 120 atoms): 66 to 106 s each on 16 vCPUs (AMD EPYC, Intel Xeon).", "rev-vdW-DF2 force constants of an adsorbate by finite differences in our DFT code, 2 runs (120 atoms): 599 to 1,449 s each on 16 vCPUs (AMD EPYC, Intel Xeon)."]}